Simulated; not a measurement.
{"formula": "NiPdAs", "space_group": "P4/nmm", "property": "plasma frequency and Fermi velocity", "method": {"name": "r²SCAN", "program": "The DFT code and BoltzTraP2 26.3.1", "known_error": "In our tests on 28 metals, its plasma frequencies missed the measured ones by 13% in the median and were mostly too high, most of all in the magnets Fe and FeSn, at 1.7 and 2.6 times the measured."}, "notes": ["BoltzTraP2 interpolated the bands from 1456 irreducible k-points. The sums over the Fermi surface are at 300 K, without spin–orbit coupling. The plasma frequency is Drude's, unscreened. All electrons are taken to have one mean free path λ, which isn't calculated. Correlations that make electrons heavier are left out."], "caution": "The crystal's structure or ground state is in some doubt; see the notes after the results.", "values": {"plasma_frequency_eV": 4.67, "rms_fermi_velocity_1e5_m_per_s": 4.0, "resistivity_times_mean_free_path_1e-16_ohm_m2": 9.87, "lowest_plasma_frequency_eV": 4.45, "highest_plasma_frequency_eV": 4.78, "resistivity_times_mean_free_path_along_best_axis_1e-16_ohm_m2": 9.48, "resistivity_times_mean_free_path_along_worst_axis_1e-16_ohm_m2": 10.8}, "structure": {"origin_choice": 2, "cell": {"a": 3.729, "c": 6.072}, "sites": [["Ni", "2a", 0.75, 0.25, 0], ["Pd", "2c", 0.25, 0.25, 0.3559], ["As", "2c", 0.25, 0.25, 0.7598]], "relaxed_in": "r²SCAN", "starting_structure": "a calculated one from the Alexandria database"}, "ground_state": {"method": "r²SCAN", "program": "dft", "energy_above_hull_meV_per_atom": 26, "magnetic_order": "none"}, "notes_on_the_results": {"notes": ["The plasma frequency is 4.78 eV in the ab plane and 4.45 along c, with a root mean square of 4.67. On their own k-mesh, these sums have 0.73 states per eV and atom at the Fermi level.", "The resistivity times λ is 9.48 × 10⁻¹⁶ Ω m² in the ab plane and 10.8 along c, with a harmonic mean of 9.87.", "The remaining notes are on the crystal's structure and ground state.", "The crystal lies 26 meV per atom above another structure of this formula, one built by analogy with a form of NiPdTe, in space group Pnma."]}, "run_times": {"this_property": ["r²SCAN single point with band energies, 5 runs (6 atoms, 512 k-points): from 12 s (bands at 90 k-points) to 32 s (bands at 320 k-points) on 4 vCPUs (Intel Xeon), summing to 1.8 min.", "r²SCAN single point with band energies, 2 runs (6 atoms, 512 k-points): 7 s (bands at 555 k-points) and 14 s (bands at 1,456 k-points) on 16 vCPUs (Intel Xeon).", "BoltzTraP2, band interpolation and Boltzmann transport, 4 runs (6 atoms, 5 bands): from 6 s (90 irreducible k-points) to 21 s (1,456 irreducible k-points) on 4 vCPUs (AMD EPYC), summing to 42 s.", "Together these used 16 vCPU-minutes."]}}